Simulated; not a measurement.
{"material": "amorphous SiO₂/largely crystalline HfO₂ with an oxide layer of 75% Zr and 25% Gd", "family": "dipole layers between amorphous silica and largely crystalline hafnia", "design": {"dopant": "Gd", "codopant": "Zr", "share": 75}, "added_cations_1e14_per_cm2": {"Gd": 1.81, "Zr": 5.44}, "method": "Learned potentials made this structure. NEP89 quenched the two films, and PET-MAD relaxed them, and then, with every mass set to 25 u, melted the middle of the stack at 5000 K, held it at 3200 K for 4.5 ps, cooled it to 1400 K in 9 ps and then to 100 K, and relaxed it. r²SCAN in VASP at 420 eV (PAW, Γ point, dipole correction) then relaxed it for up to 12 steps, towards 0.12 eV/Å. Atoms tagged 0 stayed where the potentials put them, and those tagged 2 moved as one body. A threshold shift is the vacuum step of a blank, which is the same stack with a layer of HfO₂, less this stack's. The learned potential is poor for open 4f shells, so it melted Y in place of Gd, and only the DFT relaxation tells the two apart. There Gd is trivalent, with its 4f electrons held in the core, so their levels are left out of the gap. Our DFT code has no PAW file of Eu, Gd or Yb with 4f in the core, so VASP calculated these cells. The undoped ones are our DFT code's.", "check_against_measurements": "This method missed its check: for six elements, differences between mean shifts were 0.32 V off, where 0.25 was allowed and predicting no change gives 0.44. That supports a large change's direction, and not its size. The other quantities are unchecked. Measured with Gd alone, in other stacks: about −0.35 V from a cap of unknown dose, though +0.11 V without the gate's silicon overlayer (Caraveo-Frescas et al., Applied Physics Letters, 2012). No measured shift was compared for Zr.", "limits": "There is no silicon channel, gate metal or fixed charge, and the layer was put at the interface by hand. The potentials have no explicit long-range electrostatics. PET-MAD's energies favour large dipoles more than r²SCAN's do, so it probably exaggerates differences between layers. The slab's free faces can set its gap. The melt's height is fixed by an assumed volume for each oxide, which the added thickness mostly repeats.", "note": "This is one small glass. Its step scatters from glass to glass by 0.6 to 1.2 V, depending on the layer, so only the mean of many is a prediction. A state's shares are of its weight inside VASP's PAW spheres, and another division would give other shares.", "zero_of_the_shifts": "The blank only adds HfO₂ to HfO₂, which should shift nothing, yet its vacuum step lies 0.26 ± 0.05 V from that of the stack with no layer, for an unknown cause. So the zero of these shifts is unsure by about that much, and those from the blank were mostly more negative than the measured ones. This layer's mean shift is negative from the blank and positive from the stack with no layer, so the calculation doesn't show which way it moves a threshold.", "threshold_shift_of_all_cells_V": {"mean": -0.094, "standard_error": 0.072, "cells": 128, "mean_from_the_stack_with_no_layer": 0.171}, "r2SCAN": {"vacuum_step_hafnia_less_silica_eV": -0.325, "slab_gap_eV": 3.989, "highest_filled_state_shares": {"O": 0.94, "Si": 0.0, "Hf": 0.06, "Zr": 0.0, "Gd": 0.0}, "lowest_empty_state_shares": {"O": 0.1, "Si": 0.0, "Hf": 0.07, "Zr": 0.78, "Gd": 0.04}, "threshold_shift_V": -0.449, "largest_force_left_eV_per_angstrom": 0.08, "dopants": {"Gd": {"effective_coordination_number": 6.2, "oxygen_bond_angstrom": 2.344, "share_of_its_oxygens_on_Si": 0.57, "share_of_its_oxygens_on_Hf": 0.57}, "Zr": {"effective_coordination_number": 5.11, "oxygen_bond_angstrom": 2.071, "share_of_its_oxygens_on_Si": 0.33, "share_of_its_oxygens_on_Hf": 0.54}}, "Si_O_Si_bridges": 42, "oxygens_on_one_Si": 12, "O_O_bonds": 0}, "structure_from_the_learned_potentials": {"cell_angstrom": [10.5, 10.5, 29.0], "elements": "O O O O O O Si O O O O Si O Si O O O O O O Si Si O O O Si O O Si Si O O Si O O O Si Si O O O Si O Si O Si O O O O O Si Si Si O O Si Si O Si O Si O Si O O O Si O O O Si O O O Hf O O O Hf Hf Hf O O O Hf Hf O O O O O O O O O O O Hf O O Hf O Hf O Hf O O Hf Hf O O Hf O O Hf Hf Hf O O O O O Hf Hf Hf O O O O O O Hf O O O Hf Hf O O Hf Hf O O O O O Zr Zr O O O O O Zr O Gd O Zr O O O Zr Gd O Zr O", "tags": "10001101011011010100010001101011110100110100101110011000110110110010001012112222121121221212222111111221211221212112211222212111121221121112221211111111111111111111111", "positions_angstrom": [[1.363, 3.414, 13.59], [0.661, 9.747, 8.114], [6.392, 0.08, 5.85], [7.056, 6.276, 7.739], [8.835, 1.836, 12.054], [6.455, 5.103, 9.784], [3.548, 4.322, 8.361], [1.869, 0.832, 12.882], [1.014, 5.761, 5.491], [2.588, 8.109, 9.36], [4.839, 0.315, 12.963], [2.032, 4.522, 5.79], [6.506, 5.898, 12.25], [6.848, 9.282, 9.871], [0.21, 8.219, 5.996], [8.566, 2.206, 9.429], [8.786, 9.761, 6.839], [3.439, 5.519, 9.398], [6.623, 9.384, 8.264], [3.448, 2.837, 9.008], [7.683, 5.137, 8.67], [4.814, 9.5, 12.054], [4.848, 4.446, 7.392], [6.923, 8.059, 5.914], [3.56, 4.6, 5.138], [10.323, 6.094, 9.463], [6.461, 3.536, 14.337], [0.083, 6.417, 7.903], [1.862, 9.614, 9.241], [8.781, 2.547, 7.864], [7.197, 7.753, 10.331], [2.492, 6.524, 11.607], [1.724, 9.871, 12.203], [4.804, 7.131, 10.705], [0.452, 0.403, 5.736], [0.179, 4.402, 15.631], [10.4, 6.648, 6.293], [6.131, 1.59, 6.417], [0.768, 4.988, 10.279], [4.764, 6.452, 15.01], [1.228, 3.154, 5.341], [1.058, 4.845, 14.33], [7.602, 1.926, 6.976], [0.953, 1.858, 6.302], [0.105, 7.213, 10.665], [5.069, 4.354, 5.785], [8.814, 5.664, 9.68], [5.459, 9.699, 10.612], [6.458, 2.062, 11.186], [2.431, 1.623, 6.912], [10.278, 2.245, 7.356], [2.372, 2.148, 13.734], [7.922, 1.501, 10.748], [3.51, 1.493, 8.104], [5.62, 2.829, 5.465], [5.017, 1.381, 7.57], [6.301, 6.435, 10.754], [8.797, 1.006, 13.47], [8.871, 6.285, 5.806], [3.306, 6.898, 10.188], [1.187, 9.986, 10.675], [7.275, 6.494, 6.148], [9.268, 1.881, 14.771], [0.907, 6.056, 11.543], [2.263, 4.556, 7.402], [8.531, 4.134, 7.732], [7.905, 10.398, 10.381], [10.399, 9.663, 6.669], [6.222, 5.468, 5.393], [3.064, 0.186, 8.913], [1.192, 8.644, 13.147], [7.186, 9.444, 6.728], [8.977, 9.267, 18.968], [4.109, 10.321, 23.849], [4.166, 1.273, 20.18], [9.181, 7.31, 19.475], [9.346, 2.674, 21.848], [7.606, 7.881, 23.804], [7.611, 10.323, 23.852], [5.857, 3.922, 23.432], [5.938, 2.378, 19.696], [7.608, 1.263, 22.327], [7.198, 0.868, 13.944], [7.712, 1.355, 20.101], [4.107, 2.628, 23.799], [2.354, 0.655, 19.392], [4.112, 6.508, 22.326], [9.359, 0.144, 22.038], [0.748, 0.449, 17.859], [4.106, 5.071, 23.857], [7.187, 4.025, 19.709], [2.352, 2.668, 21.846], [0.612, 5.068, 23.862], [9.354, 7.922, 21.846], [5.861, 0.145, 22.034], [7.508, 6.608, 20.224], [0.581, 1.093, 20.286], [3.526, 9.212, 15.179], [2.477, 3.9, 19.824], [2.153, 9.209, 19.13], [0.646, 4.172, 20.419], [5.861, 9.173, 23.424], [5.854, 2.671, 21.844], [5.795, 5.601, 19.565], [7.607, 5.073, 23.861], [10.042, 8.672, 14.502], [10.368, 7.08, 15.649], [0.602, 2.626, 23.802], [9.356, 3.923, 23.436], [7.858, 9.192, 17.065], [5.86, 5.392, 22.042], [4.151, 6.663, 20.24], [7.608, 6.511, 22.332], [2.579, 7.555, 17.31], [4.576, 3.972, 19.843], [2.362, 9.17, 23.424], [0.612, 6.505, 22.329], [9.185, 5.679, 16.486], [9.526, 5.436, 18.579], [2.368, 7.917, 21.84], [7.601, 2.63, 23.804], [4.116, 7.879, 23.797], [9.36, 5.396, 22.049], [2.4, 7.282, 19.456], [4.108, 1.259, 22.324], [9.313, 3.876, 19.829], [2.495, 5.404, 18.53], [5.957, 9.399, 16.78], [9.77, 2.63, 18.418], [0.617, 7.876, 23.796], [8.385, 0.73, 17.176], [2.36, 5.39, 22.039], [9.359, 9.174, 23.429], [5.315, 5.976, 17.74], [2.296, 5.788, 14.788], [0.61, 10.317, 23.855], [9.469, 0.713, 19.088], [3.637, 5.842, 16.679], [3.416, 0.298, 17.573], [2.357, 0.142, 22.036], [0.608, 1.258, 22.329], [2.358, 3.922, 23.432], [0.572, 6.941, 20.159], [5.861, 7.92, 21.84], [2.414, 2.531, 18.41], [3.784, 2.719, 13.197], [5.86, 2.264, 17.676], [3.964, 2.094, 16.747], [7.321, 2.216, 15.986], [7.934, 6.126, 14.99], [9.543, 10.148, 13.169], [5.238, 1.319, 15.332], [8.15, 3.815, 16.542], [0.398, 5.692, 13.023], [2.12, 9.472, 16.827], [5.352, 8.44, 13.184], [3.209, 7.523, 13.732], [8.312, 7.294, 17.57], [6.352, 5.551, 14.185], [3.72, 3.952, 16.314], [8.127, 9.012, 15.167], [3.228, 9.162, 11.936], [5.678, 2.147, 13.041], [0.228, 2.086, 16.37], [2.305, 1.748, 15.338], [5.467, 9.8, 14.913], [0.551, 9.855, 15.63]]}, "structure_after_r2SCAN": {"cell_angstrom": [10.5, 10.5, 29.0], "elements": "O O O O O O Si O O O O Si O Si O O O O O O Si Si O O O Si O O Si Si O O Si O O O Si Si O O O Si O Si O Si O O O O O Si Si Si O O Si Si O Si O Si O Si O O O Si O O O Si O O O Hf O O O Hf Hf Hf O O O Hf Hf O O O O O O O O O O O Hf O O Hf O Hf O Hf O O Hf Hf O O Hf O O Hf Hf Hf O O O O O Hf Hf Hf O O O O O O Hf O O O Hf Hf O O Hf Hf O O O O O Zr Zr O O O O O Zr O Gd O Zr O O O Zr Gd O Zr O", "tags": "10001101011011010100010001101011110100110100101110011000110110110010001012112222121121221212222111111221211221212112211222212111121221121112221211111111111111111111111", "positions_angstrom": [[1.562, 3.494, 13.544], [0.661, 9.747, 8.114], [6.392, 0.08, 5.85], [7.056, 6.276, 7.739], [9.049, 1.853, 11.943], [6.472, 5.12, 9.794], [3.548, 4.322, 8.361], [2.052, 0.95, 12.795], [1.014, 5.761, 5.491], [2.608, 8.124, 9.301], [4.964, 0.454, 12.927], [2.032, 4.522, 5.79], [6.551, 5.954, 12.249], [6.936, 9.303, 9.853], [0.21, 8.219, 5.996], [8.651, 2.205, 9.405], [8.786, 9.761, 6.839], [3.482, 5.544, 9.367], [6.623, 9.384, 8.264], [3.448, 2.837, 9.008], [7.683, 5.137, 8.67], [4.938, 9.664, 11.995], [4.848, 4.446, 7.392], [6.923, 8.059, 5.914], [3.56, 4.6, 5.138], [10.344, 6.092, 9.468], [6.787, 3.605, 14.24], [0.083, 6.417, 7.903], [1.868, 9.619, 9.234], [8.781, 2.547, 7.864], [7.272, 7.775, 10.319], [2.57, 6.614, 11.547], [1.848, 9.966, 12.172], [4.868, 7.185, 10.638], [0.452, 0.403, 5.736], [0.471, 4.512, 15.601], [10.4, 6.648, 6.293], [6.131, 1.59, 6.417], [0.836, 5.023, 10.27], [5.09, 6.675, 14.952], [1.228, 3.154, 5.341], [1.322, 4.943, 14.282], [7.602, 1.926, 6.976], [0.953, 1.858, 6.302], [0.127, 7.233, 10.65], [5.069, 4.354, 5.785], [8.838, 5.644, 9.674], [5.564, 9.806, 10.545], [6.613, 2.06, 11.136], [2.431, 1.623, 6.912], [10.278, 2.245, 7.356], [2.61, 2.255, 13.623], [8.064, 1.478, 10.713], [3.51, 1.493, 8.104], [5.62, 2.829, 5.465], [5.017, 1.381, 7.57], [6.35, 6.476, 10.748], [9.016, 1.038, 13.361], [8.871, 6.285, 5.806], [3.37, 6.943, 10.127], [1.222, 10.006, 10.671], [7.275, 6.494, 6.148], [9.469, 1.958, 14.633], [1.001, 6.116, 11.516], [2.263, 4.556, 7.402], [8.531, 4.134, 7.732], [8.047, 10.377, 10.336], [10.399, 9.663, 6.669], [6.222, 5.468, 5.393], [3.064, 0.186, 8.913], [1.414, 8.718, 13.136], [7.186, 9.444, 6.728], [9.349, 9.47, 18.864], [4.568, 10.551, 23.651], [4.601, 1.497, 20.006], [9.622, 7.517, 19.314], [9.804, 2.905, 21.65], [8.064, 8.111, 23.606], [8.07, 10.554, 23.654], [6.315, 4.152, 23.234], [6.372, 2.598, 19.53], [8.067, 1.494, 22.129], [7.415, 0.853, 13.766], [8.137, 1.575, 19.945], [4.566, 2.858, 23.601], [2.797, 0.819, 19.243], [4.57, 6.739, 22.128], [9.817, 0.375, 21.84], [1.144, 0.603, 17.757], [4.565, 5.302, 23.659], [7.619, 4.23, 19.522], [2.81, 2.898, 21.649], [1.07, 5.298, 23.664], [9.812, 8.152, 21.648], [6.319, 0.376, 21.837], [7.957, 6.812, 20.048], [1.038, 1.322, 20.118], [3.829, 9.359, 15.072], [2.918, 4.058, 19.683], [2.559, 9.383, 18.993], [1.089, 4.388, 20.232], [6.32, 9.404, 23.226], [6.313, 2.902, 21.646], [6.243, 5.8, 19.414], [8.065, 5.303, 23.663], [10.292, 8.779, 14.468], [10.724, 7.157, 15.511], [1.06, 2.856, 23.604], [9.814, 4.153, 23.238], [8.167, 9.408, 17.015], [6.319, 5.623, 21.844], [4.611, 6.883, 20.056], [8.067, 6.742, 22.134], [2.984, 7.716, 17.184], [5.014, 4.188, 19.688], [2.821, 9.401, 23.226], [1.071, 6.736, 22.131], [9.498, 5.837, 16.375], [9.921, 5.634, 18.425], [2.826, 8.148, 21.642], [8.06, 2.86, 23.606], [4.574, 8.109, 23.599], [9.819, 5.626, 21.851], [2.843, 7.469, 19.303], [4.567, 1.49, 22.126], [9.754, 4.081, 19.668], [2.944, 5.57, 18.402], [6.278, 9.613, 16.704], [10.158, 2.798, 18.29], [1.076, 8.107, 23.598], [8.789, 0.906, 17.074], [2.819, 5.62, 21.841], [9.818, 9.405, 23.231], [5.742, 6.113, 17.581], [2.62, 5.824, 14.687], [1.068, 10.548, 23.657], [9.899, 0.89, 18.989], [4.025, 5.981, 16.593], [3.793, 0.449, 17.444], [2.815, 0.372, 21.838], [1.066, 1.488, 22.131], [2.816, 4.152, 23.234], [1.014, 7.141, 19.977], [6.32, 8.151, 21.642], [2.851, 2.71, 18.256], [3.992, 2.875, 13.056], [6.213, 2.394, 17.533], [4.288, 2.258, 16.605], [7.622, 2.363, 15.887], [8.242, 6.296, 14.872], [9.846, 10.214, 13.073], [5.56, 1.459, 15.196], [8.447, 3.98, 16.42], [0.57, 5.757, 13.015], [2.476, 9.63, 16.706], [5.57, 8.591, 13.054], [3.461, 7.624, 13.649], [8.733, 7.518, 17.426], [6.625, 5.628, 14.199], [4.275, 4.127, 16.109], [8.402, 9.191, 15.118], [3.364, 9.299, 11.847], [5.873, 2.253, 12.992], [0.494, 2.176, 16.223], [2.636, 1.867, 15.232], [5.806, 9.91, 14.802], [0.812, 9.957, 15.574]]}, "run_times": ["melt and quench of 2 cells with the learned potential PET-MAD, 64 runs (167 atoms): 2,199 to 8,080 s each on 4 vCPUs (AMD EPYC, Intel Xeon).", "r²SCAN relaxation in VASP, 128 runs (167 atoms): 835 to 5,429 s each on 16 vCPUs (AMD EPYC, Intel Xeon).", "HSE06 single point in VASP, 4 runs (167 atoms): 1,705 to 3,071 s each on 16 vCPUs (AMD EPYC, Intel Xeon)."]}